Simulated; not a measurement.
{"formula": "LaPdSn3", "space_group": "Cmmm", "property": "electric field gradients and quadrupole couplings", "method": {"name": "r²SCAN", "program": "our DFT code", "known_error": "In our tests on 74 crystals, 83 quadrupole couplings of various elements lay typically 10% from the measured ones, and within 25% four times in five, though small ones can be far off."}, "notes": ["The gradients are for atoms at rest. Vzz is the tensor's principal value of largest size. A coupling is the size of eQVzz/h, for the isotope's tabulated quadrupole moment Q (Stone, IAEA, INDC(NDS)-0833, 2021). A site's number counts its element's sites in the structure's order.", "Spin–orbit coupling is left out, which can move the gradients at and beside Sn. In our tests it moved some heavy elements' by next to nothing, and Bi's in Bi₂Se₃ by over half.", "The gradient at Pd is what is left of large parts that cancel. In our repeats of gradients over 0.3 × 10²¹ V/m² that passed our other checks, our DFT code's and VASP's sizes differed by over a quarter at 3 of 36 sites of Pd and 12 of 55 of Pt."], "caution": "Some of these results are doubtful; see the notes after them.", "values": {"sites": {"La": {"Vzz_1e21_V_per_m2": -2.44, "asymmetry": 0.73, "Vzz_axis": "along a", "isotope": "139La", "quadrupole_coupling_size_MHz": 12.2, "highest_NQR_line_MHz": 2.46}, "Pd": {"Vzz_1e21_V_per_m2": -3.43, "asymmetry": 0.2, "isotope": "105Pd", "quadrupole_coupling_size_MHz": 54.8, "highest_NQR_line_MHz": 16.3}, "Sn1": {"Vzz_1e21_V_per_m2": 12.4, "asymmetry": 0.55}, "Sn2": {"Vzz_1e21_V_per_m2": 12.2, "asymmetry": 0.49}, "Sn3": {"Vzz_1e21_V_per_m2": 11.6, "asymmetry": 0.14}}}, "structure": {"cell": {"a": 4.602, "b": 24.74, "c": 4.563}, "sites": [["La", "4i", 0, 0.1677, 0], ["Pd", "4j", 0, 0.3875, 0.5], ["Sn", "4i", 0, 0.4426, 0], ["Sn", "4j", 0, 0.0577, 0.5], ["Sn", "4j", 0, 0.2829, 0.5]], "relaxed_in": "r²SCAN", "starting_structure": "a calculated one from the Open Quantum Materials Database"}, "ground_state": {"method": "r²SCAN", "program": "our DFT code", "energy_above_hull_meV_per_atom": 0, "magnetic_order": "none"}, "notes_on_the_results": {"notes": ["At Pd, Sn1, Sn2 and Sn3, a coarser mesh of k-points may change the gradient by up to a quarter, or by 0.04 × 10²¹ V/m² where it is small."]}, "run_times": {"this_property": ["Our DFT code, r²SCAN single point with electric field gradients, 2 runs (10 atoms): 18 s (720 k-points) and 35 s (1,620 k-points) on 16 vCPUs (AMD EPYC)."]}}